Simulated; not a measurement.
{"step": "Ru(CH3)Cp(CO)2* + O* → Ru(cyclo[CCHCHCHCH])(CH3)(CO)2* + OH*", "covered_by": "O*, 16 in the cell, or 10.1 a nm²", "abbreviations": {"Cp": "cyclopentadienyl, C5H5"}, "face": "Ru(0001)", "about": "Part of a network of reactions for the thermal atomic layer deposition of Ru on itself. The slab was cut from the crystal at rev-vdW-DF2's lattice (a = 2.711, c = 4.276 Å), and is 6.4 Å thick, with its lowest 50% of atoms held. In rev-vdW-DF2's tests of this slab with Cl, CO and an adatom, a finer k-mesh than the energies' moved an energy of adsorption by up to 0.01 eV (0.5%), a wider cell (where the site was the same) by 0.01 eV (0.6%), and more held layers by 0.07 eV (3.3%), where the percentages are of those energies' mean size.", "method": "Plane-wave PAW DFT in our DFT code. rev-vdW-DF2 made the structures and vibrations, from starts that learned potentials proposed, and r²SCAN+rVV10, optB88-vdW and RPBE are single points on those structures. optB88-vdW is close kin to rev-vdW-DF2, so their agreement shows little. RPBE has no dispersion, so it binds large fragments too weakly, to the slab and to each other. A star marks what is adsorbed. Energies are electronic, with no zero-point energy unless they say so. PET-MAD ran with D3 dispersion. The slab is Ru100, with its lowest 50 atoms held, in a cell of 1.59 nm² by 27.5 Å, with a dipole correction. Its k-mesh is 2×2 shifted for structures and 3×3 shifted for energies, which are extrapolated from a Gaussian smearing of 0.2 eV. Each energy had a search for lower electronic states. rev-vdW-DF2's also tested for a magnet, and the other methods have spin only where it found one. In a bond or a structure the slab's atoms are marked (s) and the layer's (l), and z is from the slab's highest atom under the layer alone. Atoms count as bonded within 1.22 times the sum of their covalent radii plus 0.1 Å, and hollows of different stacking aren't told apart. Wavenumbers are with the slab held still, so by the reduced mass the stretch of a bond to one of its atoms is too low, by up to about half where that atom is much the lighter. The layer is held still too, so the stretch of a heavy atom's bond to one of its light atoms can be several times too low. The layer's copies are spectators, and whatever the equation names is added to them. Every structure has that same count, which stay whole on the slab but are arranged anew, and its energy is taken against the layer alone, as its own search arranged it, which needn't be the lowest way. What is added can squeeze the spectators into the rest of a small cell, which can cost more than on a wide face at this coverage. Only a metal atom that is added, bare or in a complex, may bond to spectators, and not if one of its ligands is their like. Any other bond to one counts as another species, and so as another step. Whether such a layer would form, or last at a process's temperature, isn't tested here. Each reactant and product is at its lowest found, in a cell of its own with the whole layer. But Ru(CH3)Cp(CO)2* was sought by landing the free molecule, so a lower form may lie behind a barrier. A path may pass through such a form, and the values still count from the given one.", "the_layer_alone_in_rev-vdW-DF2": {"copies_by_their_bonds": {"O to 3 Ru": 16}}, "search": "The learned potential PET-MAD began 18 scans and 40 guesses with the bonds half made, tried tops in 112 further arrangements of the spectators, and refined the lowest. DFT tried 3 of its lowest paths, and a lower one may exist. Moves between sites, of the spectators too, are taken to be faster than the step.", "known_errors": ["Against 15 barriers of small molecules on Ru, Rh, Ir and NiAl, derived from measurements (three are those of functionals that match molecular beams, one of them RPBE), the mean absolute error was 0.41 eV (46% of the mean size) in rev-vdW-DF2, 0.50 (55%) in r²SCAN+rVV10, 0.35 (39%) in optB88-vdW and 0.16 (18%) in RPBE. On average rev-vdW-DF2 put the 7 from the gas 0.56 eV (77%) too low, the 5 splittings on the surface 0.29 eV (31%) too low and the 3 recombinations 0.28 eV (22%) too high. In rev-vdW-DF2, 29 differences between them of over 0.2 eV (0.87 on average) were 58% off, and 86% had the right sign. So rev-vdW-DF2 missed our pass mark (0.2 eV and 25%, with differences under 50% off and 85% right in sign). RPBE met it. Trends between faces are barely tested. No measured case had a halogen, a precursor or a large ligand, or was on Mo or a silicide.", "In all 26 whole reactions that were checked against tabulated enthalpies (of metal halides, carbonyls and RuO₄), all four methods put the way from the gaseous precursor to the film too far uphill, by a mean 1.6 to 1.9 eV a molecule (47% to 57% of the mean size). Their spread doesn't show this error, and how it's shared among the steps is unknown.", "That check is of clean faces. Among spectators only two values were checked, water's binding among O on Ru and CO's barrier to burning among O on Rh (with 0.44 of a layer, against the measured 0.5), and the mean absolute error was 0.18 eV (20% of the mean size) in rev-vdW-DF2, 0.33 (37%) in r²SCAN+rVV10, 0.18 (21%) in optB88-vdW and 0.27 (30%) in RPBE. These are too few for a pass.", "A lower arrangement may exist. A fragment that is no step's reactant has seldom had such a start.", "Of 161 random states and tops on covered faces, a search twice as long from another seed found one lower by over 0.1 eV for 29 (18%), by 1.12 eV at most, and only a higher one for 25. It found one for 1 of the 2 that had none.", "In 14 random cases with no spin in the narrower cells, VASP's r²SCAN+rVV10 gave the saddles' heights over their two ends within 0.008 eV of this program's on average (1.0% of their mean size), and 0.04 eV at worst."], "outcome": "The top is a saddle that was converged on DFT's forces, with a negative curvature along its mode. DFT relaxations from its two sides gave the structures before and after it. Those could stop at 0.05 eV/Å, so either may be a shelf and no true minimum.", "top_above_the_reactants_eV": {"covered": {"rev-vdW-DF2": 1.34, "r²SCAN+rVV10": 1.69, "optB88-vdW": 1.2, "RPBE": 0.28, "range": "1.41 eV, 125% of their mean size (0.49 eV without RPBE)"}, "clean": {"rev-vdW-DF2": 1.2, "r²SCAN+rVV10": 1.27, "optB88-vdW": 1.29, "RPBE": 1.36}}, "rise_of_the_top_from_the_clean_face_eV": {"rev-vdW-DF2": 2.52, "r²SCAN+rVV10": 2.75, "optB88-vdW": 2.17, "RPBE": 1.58, "range": "1.17 eV, 52% of their mean size (0.58 eV without RPBE)", "signs": "agree"}, "rates": {"about": "By transition-state theory, at kT/h over the highest in free energy of the top and the two sides, with no tunnelling, diffusion or count of equivalent paths. Where two fragments meet, a constant is per site, and is to be multiplied by both coverages. The adsorbate's atoms vibrate harmonically on a rigid slab, with imaginary modes and those under 50 cm⁻¹ raised to that, which understates the entropy of what is loosely bound. They leave out the layer's own vibrations and the entropy of its arrangements. The products apart have no energy here, so no rise to them is counted.", "°C": [200, 300, 400], "forward": {"rev-vdW-DF2_zero_point_change_to_the_top_eV": -0.17, "rev-vdW-DF2_prefactor_over_the_top_at_300_°C_per_s": "7.5e+14", "log10_rate_constant_per_s": {"rev-vdW-DF2": [2.3, 4.6, 6.2], "r²SCAN+rVV10": [-1.4, 1.5, 3.6], "optB88-vdW": [3.8, 5.8, 7.2], "RPBE": [13.0, 13.1, 13.1], "range": [14.4, 11.6, 9.5], "range_without_RPBE": [5.2, 4.3, 3.6]}}}, "in_rev-vdW-DF2": {"apart": {"Ru(CH3)Cp(CO)2*": "Ru to 3 Ru; C to 1 Ru; C to 3 Ru; O to 1 Ru", "O*": "O to 3 Ru"}, "along_the_path": {"before": {"eV_against_the_top_on_the_structures_mesh": -0.91, "parting_C10–H11_Å": 1.1, "forming_H11–O20_Å": 2.17, "bonded": "C to 1 Ru; O to 3 Ru"}, "top": {"eV_against_the_top_on_the_structures_mesh": 0.0, "parting_C10–H11_Å": 1.51, "forming_H11–O20_Å": 1.24, "bonded": "C to 1 Ru; O to 2 Ru"}, "after": {"eV_against_the_top_on_the_structures_mesh": -0.52, "parting_C10–H11_Å": 2.95, "forming_H11–O20_Å": 1.03, "bonded": "C to 1 Ru; O to 3 Ru"}}, "at_the_top": {"bonds_to_the_slab_Å": {"C10–Ru(s)": [2.2], "O20–Ru(s)": [2.04, 2.04]}, "own_bonds_Å": {"Ru1–C2": 2.15, "Ru1–C6": 2.31, "Ru1–C8": 2.26, "C6–C8": 1.41, "Ru1–C10": 2.31, "C8–C10": 1.48, "Ru1–C12": 2.27, "C10–C12": 1.47, "Ru1–C14": 2.31, "C6–C14": 1.44, "C12–C14": 1.41, "Ru1–C16": 1.85, "C16–O17": 1.16, "Ru1–C18": 1.88, "C18–O19": 1.15, "H11–O20": 1.24}, "bader_charge_e": -0.49, "bader_charges_e": {"Ru1": 0.83, "C2": -0.17, "C6": -0.07, "C8": -0.1, "C10": -0.39, "C12": -0.1, "C14": -0.09, "C16": 0.95, "O17": -1.1, "C18": 0.96, "O19": -1.09, "O20": -0.89}, "work_function_eV": {"the_layer_alone": 6.42, "with_it": 5.87}, "wavenumbers_cm-1": "1340i 25 31 43 60 73 82 100 104 115 149 157 182 213 288 329 343 363 418 447 484 486 500 519 543 553 575 599 627 772 801 808 813 822 823 898 910 975 1018 1039 1043 1094 1102 1188 1202 1260 1350 1376 1402 1417 1425 1982 2026 2957 3043 3055 3132 3141 3149 3164", "to_the_nearest_spectators_Å": ["H13–O(l) 2.34", "H9–O(l) 2.39", "H9–O(l) 2.41"], "structure_Å": "Ru1 0.00 0.00 4.26; C2 -1.66 -1.36 4.30; H3 -2.57 -0.81 4.59; H4 -1.52 -2.20 5.00; H5 -1.78 -1.76 3.28; C6 0.71 2.18 3.95; H7 1.34 2.71 4.65; C8 1.16 1.37 2.89; H9 2.20 1.17 2.66; C10 0.01 0.85 2.12; H11 0.01 -0.66 1.98; C12 -1.16 1.36 2.86; H13 -2.20 1.14 2.64; C14 -0.73 2.17 3.93; H15 -1.38 2.69 4.63; C16 -0.15 -0.02 6.11; O17 -0.26 -0.02 7.26; C18 1.20 -1.44 4.38; O19 1.95 -2.32 4.42; O20 0.01 -1.79 1.48; Ru(s) 0.03 0.95 -0.07; Ru(s) 1.29 -1.45 -0.08; Ru(s) -1.25 -1.45 -0.08; O(l) -2.61 -0.58 1.10; O(l) 4.02 1.74 1.22; O(l) 2.63 -0.65 1.14"}}, "notes": ["Some of the clean face's values are from a cell of another width.", "The two faces' tops are bound in unlike ways, so their difference includes a change of path."], "doubts": ["Some of these results are doubtful; see the notes after them."], "notes_on_the_results": {"doubts": ["On PET-MAD 16 of 112 starts of Ru(CH3)Cp(CO)2* on the clean face broke up, so it may split as it lands. Its state is only the lowest that stayed whole."]}, "run_times": ["a search for a fragment's layers with the learned potential PET-MAD (137 atoms): 3,325 s on 16 vCPUs (AMD EPYC).", "anneals by molecular dynamics, and relaxations with a learned potential, and not DFT (116 atoms): 103 s on one shared H100.", "relaxations with a learned potential, and not DFT (116 atoms): 1 s on one shared H100.", "rev-vdW-DF2 relaxation of a slab in our DFT code, 4 runs (116 atoms): 72 to 121 s each on 16 vCPUs (AMD EPYC).", "rev-vdW-DF2 single point on a slab in our DFT code, with a search for lower electronic states, 3 runs (116 atoms): 77 to 1,006 s each on 16 vCPUs (AMD EPYC).", "a search for a fragment's poses with the learned potential PET-MAD (119 atoms): 1,992 s on 16 vCPUs (Intel Xeon).", "a search for a step's saddles with the learned potential PET-MAD, 2 runs (120 to 136 atoms): 1,104 to 2,869 s each on 16 vCPUs (AMD EPYC, Intel Xeon).", "a search for a fragment's poses among spectators with the learned potential PET-MAD (135 atoms): 1,080 s on 16 vCPUs (AMD EPYC).", "rev-vdW-DF2 search for a saddle and its ends in our DFT code, with the learned potential PET-MAD choosing the steps (136 atoms): 3,021 s on 16 vCPUs (Intel Xeon).", "r²SCAN+rVV10 single point on a slab in our DFT code, with a search for lower electronic states, 2 runs (116 to 136 atoms): 572 to 1,606 s each on 16 vCPUs (AMD EPYC, Intel Xeon).", "optB88-vdW single point on a slab in our DFT code, with a search for lower electronic states, 2 runs (116 to 136 atoms): 109 to 206 s each on 16 vCPUs (AMD EPYC).", "RPBE single point on a slab in our DFT code, with a search for lower electronic states, 2 runs (116 to 136 atoms): 77 to 233 s each on 16 vCPUs (AMD EPYC, Intel Xeon).", "a run of our DFT code that needed more memory (136 atoms): 591 s on 16 vCPUs (Intel Xeon).", "rev-vdW-DF2 single point on a slab in our DFT code, with a search for lower electronic states (136 atoms): 650 s on 32 vCPUs (AMD EPYC).", "rev-vdW-DF2 force constants of an adsorbate by finite differences in our DFT code, 4 runs (136 atoms): 1,238 to 2,647 s each on 16 vCPUs (AMD EPYC)."]}